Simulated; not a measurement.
{"formula": "V7S8", "space_group": "P-1", "property": "magnetic ground state among collinear orders", "method": {"name": "r²SCAN", "program": "dft", "known_error": "On metals of V to Ni other than oxides and halides in our tests, it told rightly whether a magnet has a net moment or is an antiferromagnet in 82 of 96, made strong magnets' net moments 14% too large on average, and gave moments to 13 of 22 that have no magnetic order. Its competing phases and elements may have used one too. Put on one zero, their energies agreed within 0.13 meV per atom in nine of ten, but about one magnetic run in fifty ended in another state."}, "notes": ["The moments are spins alone, and a site's is that within a sphere whose radius is about 0.4 of its atom's shortest bond.", "A label such as V1 counts that element's sites, in the structure's order.", "Moments that are too large can reverse the polarisation's sign, as they do in iron.", "In our tests r²SCAN made most magnetic metals' net moments too large, a few by over half. A weak moment can be several times too large, and even a large one may not be real.", "r²SCAN's large moments on V made several metals' volumes over 5% too large in our tests."], "caution": "Some of these results are doubtful; see the notes after them.", "structure": {"cell": {"a": 6.925, "b": 7.015, "c": 6.731, "alpha": 58.68, "beta": 75.11, "gamma": 60.7}, "sites": [["V", "1a", 0, 0, 0], ["V", "1c", 0, 0.5, 0], ["V", "1d", 0.5, 0, 0], ["V", "2i", -0.0053, 0.7317, 0.498], ["V", "2i", 0.4914, 0.259, 0.4848], ["S", "2i", 0.1669, 0.0392, 0.2588], ["S", "2i", 0.1694, 0.549, 0.2385], ["S", "2i", 0.334, 0.9603, 0.7484], ["S", "2i", 0.3326, 0.4561, 0.7438]], "relaxed_in": "r²SCAN", "starting_structure": "a calculated one from the Alexandria database"}, "values": {"magnetic_order": "ferrimagnetic", "kind_of_order_is_decided_in_this_method": false, "net_moment_μB_per_formula_unit": 2.99, "magnetisation_T": 0.14, "site_moments_μB": {"V1": 2.08, "V2": 2.1, "V3": -1.93, "V4": [1.88, -2.04], "V5": [2.13, -1.83]}, "list_of_orders": [{"order": "the ground state's order (spins opposed in half of the V–V pairs at 2.89 Å, half at 2.97 Å, half at 4.46 Å, half at 4.48 Å and half at 4.51 Å)", "energy_meV_per_magnetic_atom": -52}, {"order": "spins opposed in half of the V–V pairs at 2.89 Å, none at 2.97 Å, half at 4.46 Å, half at 4.48 Å and half at 4.51 Å", "energy_meV_per_magnetic_atom": -49}, {"order": "spins opposed in half of the V–V pairs at 2.89 Å, all at 2.97 Å, half at 4.46 Å, half at 4.48 Å and half at 4.51 Å", "energy_meV_per_magnetic_atom": -45}, {"order": "spins opposed in all of the V–V pairs at 2.89 Å, all at 2.97 Å, half at 4.46 Å, 1/4 at 4.48 Å and 1/3 at 4.51 Å", "energy_meV_per_magnetic_atom": -44}, {"order": "spins opposed in none of the V–V pairs at 2.89 Å, all at 2.97 Å, all at 4.46 Å, half at 4.48 Å and 2/3 at 4.51 Å", "energy_meV_per_magnetic_atom": 0}]}, "ground_state": {"method": "r²SCAN", "program": "dft", "energy_above_hull_meV_per_atom": 8}, "notes_on_the_results": {"notes": ["By their coarse meshes of k-points, the list's energies can be several meV off.", "The polarisation is averaged over about 0.1 eV, and is negative since it favours the minority spin.", "The magnetic order is undecided, since the lowest states are too close to rank with confidence. One of them has opposed spins and no net moment, and the values are for another. Spins are opposed in half of the V1–V4 pairs at 2.87 Å and in half of the V2–V4 pairs at 2.89 Å.", "This is the lowest state found from 38 collinear starts. The list's distances and energies, per V, are from rougher runs with fewer k-points, on the structure relaxed from parallel spins. With the two compared states relaxed and with the full k-points, this state lies 65 meV per V below the state that parallel spins led to. Some spins of a parallel start turned over by themselves, so there is no relaxed parallel state to compare with. The list leaves out further states, from −44 up.", "By our own fit to the orders' energies, the couplings compete. So a non-collinear order, which this search leaves out, may be lower on the undistorted crystal, although this order's distortion can make up for that.", "In its magnetic order, a distortion shifts atoms by up to 0.04 Å, which is averaged out in the structure that is given. Before that averaging, half of V5 has 6 S at 2.41 to 2.56 Å and half has 6 S at 2.41 to 2.52 Å; V2 has 6 S at 2.45 to 2.53 Å; half of V4 has 6 S at 2.40 to 2.58 Å and half has 6 S at 2.43 to 2.56 Å.", "The minority spin has a gap of 0.30 eV, with the Fermi level within 0.05 eV of its upper edge.", "The ground state's bands, in r²SCAN, touch or overlap only slightly, and that functional can close a real gap."]}}